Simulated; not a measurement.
{"formula": "YCuGe", "space_group": "P6_3/mmc", "property": "electric field gradients and quadrupole couplings", "method": {"name": "r²SCAN", "program": "dft", "known_error": "In our tests on 74 crystals, 83 quadrupole couplings of various elements lay typically 10% from the measured ones, and within 25% four times in five, though small ones can be far off."}, "notes": ["The gradients are for atoms at rest. Vzz is the tensor's principal value of largest size. A coupling is the size of eQVzz/h, for the isotope's tabulated quadrupole moment Q (Stone, IAEA, INDC(NDS)-0833, 2021)."], "caution": "Some of these results are doubtful; see the notes after them.", "structure": {"cell": {"a": 4.181, "c": 7.581}, "sites": [["Y", "2a", 0, 0, 0], ["Cu", "2c", "1/3", "2/3", 0.25], ["Ge", "2d", "1/3", "2/3", 0.75]], "relaxed_in": "r²SCAN", "starting_structure": "a calculated one from the Open Quantum Materials Database"}, "values": {"sites": {"Y": {"Vzz_1e21_V_per_m2": -1.04, "asymmetry": 0.0}, "Cu": {"Vzz_1e21_V_per_m2": 6.97, "asymmetry": 0.0, "Vzz_axis": "along c", "isotope": "63Cu", "quadrupole_coupling_size_MHz": 37.1, "highest_NQR_line_MHz": 18.5}, "Ge": {"Vzz_1e21_V_per_m2": 0.51, "asymmetry": 0.0, "isotope": "73Ge", "quadrupole_coupling_size_MHz": 2.41, "highest_NQR_line_MHz": 0.402}}}, "ground_state": {"method": "r²SCAN", "program": "dft", "energy_above_hull_meV_per_atom": 0, "magnetic_order": "none"}, "notes_on_the_results": {"notes": ["By Löwdin's projections, Cu's d orbitals hold 9.71 electrons, and dxy + dx²−y² − (dxz + dyz)/2 − dz² is −0.06, with z along the axis of Vzz. These counts move charge from anions to cations, so they compare only between sites with like neighbours, and to about 0.03 electron. A positive imbalance makes Vzz more positive, but uneven p orbitals, which aren't counted, often outweigh it.", "At Y and Ge, a coarser mesh of k-points may change the gradient by up to a quarter, or by 0.04 × 10²¹ V/m² where it is small.", "The remaining notes are on the crystal's structure and ground state.", "Learned potentials relaxed some other structures of this formula and put them higher, and DFT didn't calculate them, so one may still be lower."]}, "run_times": {"this_property": ["r²SCAN single point with electric field gradients (6 atoms, 4,400 k-points): 7 s on 16 vCPUs (AMD EPYC).", "r²SCAN single point with electric field gradients (6 atoms, 2,025 k-points): 18 s on 4 vCPUs (AMD EPYC).", "r²SCAN single point (6 atoms, 1,008 k-points): 14 s on 4 vCPUs (AMD EPYC).", "Together these used 4.0 vCPU-minutes."]}}